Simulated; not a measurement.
{"formula": "Ba4Hf3O10", "space_group": "I4/mmm", "property": "point defect", "of": {"defect": "Nb on Hf's site", "site": ["Hf", "2a", 0, 0, 0]}, "method": {"name": "HSE06 supercell at one k-point, with the atoms held where r²SCAN left them after a search in PBEsol, and corrected for its size", "program": "VASP 6.6.1, with our DFT code for the band gap and the permittivities, and pydefect 0.10.1 for the correction", "known_error": "Twenty donors' levels were 0.13 eV from measured ones on average, but the eight deeper than 0.1 eV were 0.3 off and the worst 1.2."}, "notes": ["Where Nb has a partly filled d or f shell, its levels are less sure, since its structures and spins are r²SCAN's, and a hybrid too can misplace such a shell.", "Each charge's spin was chosen in PBEsol, at a k-point that splits degenerate levels, so a higher one may be the true one. Only the nearest neighbours are listed, so longer bonds may be left out.", "The remaining notes are on the crystal's structure and ground state.", "The gap in r²SCAN is typically 20 to 30% too narrow, by our tests."], "caution": "Some of these results are doubtful; see the notes after them.", "values": {"host_band_gap_eV": 5.19, "stable_charges": [1, 0, -1], "transition_levels": [{"charges": "+1/0", "above_valence_band_eV": 3.84, "below_conduction_band_eV": 1.35}, {"charges": "0/-1", "above_valence_band_eV": 4.41, "below_conduction_band_eV": 0.77}]}, "structure": {"cell": {"a": 4.175, "c": 30.163}, "sites": [["Ba", "4e", 0, 0, 0.2963], ["Ba", "4e", 0, 0, 0.4312], ["Hf", "2a", 0, 0, 0], ["Hf", "4e", 0, 0, 0.1394], ["O", "4c", 0, 0.5, 0], ["O", "4e", 0, 0, 0.0693], ["O", "4e", 0, 0, 0.2082], ["O", "8g", 0, 0.5, 0.1386]], "relaxed_in": "r²SCAN", "starting_structure": "a calculated one from the Alexandria database"}, "ground_state": {"method": "r²SCAN", "program": "our DFT code", "energy_above_hull_meV_per_atom": 0, "magnetic_order": "none"}, "notes_on_the_results": {"notes": ["Charges from +1 to −3 were calculated, in a supercell of 85 atoms whose images lie 9.3 Å apart. There, at one mean-value k-point, away from Γ, VASP relaxed 18 defect structures with PBEsol, and then, with r²SCAN, the best at each charge that the defect held. A relaxation stops, often at its first step in the second functional, once it is predicted to gain under 4 meV more in the first or 8 meV in the second, and that gain is counted. One that runs out of steps may have up to 50 meV left. The size correction (after Kumagai and Oba) uses a static permittivity of 24 to 35 by axis. Of two sites it is on the one that is lowest at a charge of +1, by 0.00 eV in PBEsol. Its other charges were started only there, and on another site its levels may differ.", "VASP then ran HSE06 on three of the defect's structures and on the perfect cell, with the atoms held. Those are the states that were stable in r²SCAN or might become so, and the hybrid hasn't tested any other charge. The valence-band top is the perfect cell's highest level, moved by r²SCAN's step from its k-point to the true top, and the gap of 5.2 eV is HSE06's by our DFT code. These values leave out spin–orbit coupling, which narrows the ground state's gap by 0.04 eV.", "As the Fermi level rises through the gap, the defect's charge goes from +1 to 0, then −1. (+1/0) lies 3.84 eV above the valence-band top and 1.35 eV below the conduction-band bottom. (0/−1) lies 4.41 eV above the valence-band top and 0.77 eV below the conduction-band bottom.", "Counting from the valence-band top, the study from r²SCAN's energies, in the same gap, has (+1/0) at 4.00 eV; (0/−1) at 4.43 eV.", "At a charge of +1, it has 6 O at 2.03 Å, where Hf had 6 O at 2.09 Å. At a charge of 0, with one unpaired electron and 85% of the atoms' spin on one Nb, it has 6 O at 2.03 to 2.11 Å, where Hf had 6 O at 2.09 Å. At a charge of −1, with two unpaired electrons and 87% of the atoms' spin on one Nb, it has 6 O at 2.12 to 2.16 Å, where Hf had 6 O at 2.09 Å.", "HSE06 often makes so wide a gap too narrow, by a few tenths of an eV or, in the widest, by over 2 eV, so levels may lie further from one edge or both than is given, and one just inside the true gap may be missed."]}, "run_times": {"this_property": ["Our DFT code, r²SCAN single point (17 atoms, 49 k-points): 12 s on 4 vCPUs (AMD EPYC).", "Our DFT code, HSE06 single point with band energies (17 atoms, 25 k-points, bands at 3 k-points): 51 s on 16 vCPUs (AMD EPYC).", "Our DFT code, r²SCAN single point with band energies (17 atoms, 81 k-points, bands at 4 k-points): 15 s on 4 vCPUs (AMD EPYC).", "Our DFT code, r²SCAN DFPT Γ-point phonons, permittivity and Born charges with their ground state (17 atoms, 49 k-points, further k-points of its own for the field's response): 48 s on 16 vCPUs (AMD EPYC).", "pydefect, finite-size charge corrections, 21 runs: 2 to 3 s each on 4 vCPUs (AMD EPYC), summing to 52 s.", "Its runs, timed or not, include those on the perfect crystal, and the semilocal search for the defect's structures."]}}